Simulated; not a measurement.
{"formula": "RbOs2O6", "space_group": "Fd-3m", "property": "the elastic constants, and the bulk, shear and Young's moduli, in a hybrid", "method": {"name": "small strains in a hybrid, starting from the crystal as relaxed in B3LYP", "program": "dft", "run_in": "B3LYP", "in_general": "The crystal is strained slightly along each independent direction, in the hybrid that relaxed it and its own magnetic order. Each cell's atoms are relaxed on a coarse k-mesh, and r²SCAN's change of stress on a fine one corrects for that, except in a magnetic or correlated insulator, or where a strain nearly closes r²SCAN's gap. The moduli are Hill's means at 0 K. The DFT code relaxes the crystal and each strained cell's atoms, and gives the stresses. Our own scripts combine them and fit the constants.", "caveats": ["Those differ slightly, which adds to the error of any difference between the runs, and can by itself fail a check."]}, "caution": "Some of these results are doubtful; see the notes after them.", "values": {"bulk_modulus_in_GPa": null, "shear_modulus_in_GPa": null, "Young's_modulus_in_GPa": null}, "structure": {"origin_choice": 2, "cell": {"a": 10.187}, "sites": [["Rb", "8a", 0.125, 0.125, 0.125], ["Os", "16d", 0.5, 0.5, 0.5], ["O", "48f", 0.4346, 0.125, 0.125]], "relaxed_in": "B3LYP", "starting_structure": "a measured one from the Crystallography Open Database"}, "notes_on_the_results": {"notes": ["There are no reliable elastic constants in B3LYP. A strained cell lies 11.8 meV per atom lower than it would if its stress were linear in the strain, so the stresses give no reliable elastic constants. That can happen where a strain lets an open shell's orbitals or spins settle into another state, or where the crystal is near an instability.", "A linear fit to the stresses all the same gives, in GPa, C₁₁ = 213, C₁₂ = 95.1, C₄₄ = 80.1 (atoms relaxed under strains of about 2%, averaged over magnetic domains). Hill's mean of those gives a bulk modulus of 134 GPa and a shear modulus of 70.8 GPa. These numbers may be far off, and don't count as results."]}, "run_times": {"this_calculation": ["r²SCAN relaxation in a fixed cell for the elastic constants, 9 runs (36 atoms, 384 k-points, spin-polarised): from 7.9 min (5 steps) to 88 min (12 steps) on 16 vCPUs, summing to 5.0 h.", "B3LYP relaxation in a fixed cell for the elastic constants (36 atoms, 8 k-points, spin-polarised, 4 steps): 21 min on 16 vCPUs (AMD EPYC).", "B3LYP relaxation in a fixed cell for the elastic constants, 4 runs (36 atoms, 8 k-points, spin-polarised): from 2.3 min (8 steps) to 9.9 min (9 steps) on 16 vCPUs, summing to 21 min.", "r²SCAN single point for the elastic constants, 14 runs (36 atoms, spin-polarised): from 19 s (8 k-points) to 37 s (18 k-points) on 4 vCPUs (AMD EPYC), summing to 6.5 min.", "r²SCAN single point for the elastic constants, 4 runs (36 atoms, 18 k-points, spin-polarised): 14 to 27 s each on 16 vCPUs, summing to 89 s.", "r²SCAN single point for the elastic constants, 10 runs (36 atoms, 384 k-points, spin-polarised): 2.6 to 15 min each on 16 vCPUs, summing to 84 min.", "B3LYP single point for the elastic constants, 4 runs (36 atoms, 18 k-points, spin-polarised): 63 s to 4.1 min each on 32 vCPUs, summing to 11 min.", "Together these used 120 vCPU-hours."]}}